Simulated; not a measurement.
{"formula": "Mn6Sn2CN", "space_group": "P4/mmm", "property": "plasma frequency and Fermi velocity", "method": {"name": "r²SCAN", "program": "The DFT code and BoltzTraP2 26.3.1", "known_error": "In our tests on 28 metals, its plasma frequencies missed the measured ones by 13% in the median and were mostly too high, most of all in the magnets Fe and FeSn, at 1.7 and 2.6 times the measured."}, "notes": ["BoltzTraP2 interpolated the bands from 648 irreducible k-points. The sums over the Fermi surface are at 300 K, without spin–orbit coupling. The plasma frequency is Drude's, unscreened. All electrons are taken to have one mean free path λ, which isn't calculated. Correlations that make electrons heavier are left out.", "These are the figures of the magnetic order that is given, and can change much with that order.", "The remaining notes are on the crystal's structure and ground state.", "A non-collinear magnetic order, of which none was calculated, may be lower.", "r²SCAN can give a metal moments that are too large, or that the real one lacks, and can choose the wrong order.", "r²SCAN's large moments on Mn made several metals' volumes over 5% too large in our tests."], "caution": "The crystal's structure or ground state is in some doubt; see the notes after the results.", "values": {"plasma_frequency_eV": 3.37, "rms_fermi_velocity_1e5_m_per_s": 4.3, "resistivity_times_mean_free_path_1e-16_ohm_m2": 19.9, "lowest_plasma_frequency_eV": 3.23, "highest_plasma_frequency_eV": 3.64, "resistivity_times_mean_free_path_along_best_axis_1e-16_ohm_m2": 18.7, "resistivity_times_mean_free_path_along_worst_axis_1e-16_ohm_m2": 20.5}, "structure": {"cell": {"a": 4.158, "c": 8.027}, "sites": [["Mn", "2e", 0, 0.5, 0.5], ["Mn", "2f", 0, 0.5, 0], ["Mn", "2g", 0, 0, 0.2496], ["Sn", "2h", 0.5, 0.5, 0.2469], ["C", "1a", 0, 0, 0], ["N", "1b", 0, 0, 0.5]], "relaxed_in": "r²SCAN", "starting_structure": "a calculated one, made by putting other elements into a structure from the Materials Project or the Crystallography Open Database and relaxing it with the learned potential PET-OMat"}, "ground_state": {"method": "r²SCAN", "program": "dft", "energy_above_hull_meV_per_atom": 0, "magnetic_order": "antiferromagnetic"}, "notes_on_the_results": {"notes": ["The plasma frequency is 3.23 eV in the ab plane and 3.64 along c, with a root mean square of 3.37. On their own k-mesh, these sums have 0.33 states per eV and atom at the Fermi level.", "The resistivity times λ is 20.5 × 10⁻¹⁶ Ω m² in the ab plane and 18.7 along c, with a harmonic mean of 19.9.", "The remaining notes are on the crystal's structure and ground state.", "In its magnetic order, a distortion shifts atoms by up to 0.09 Å, which is averaged out in the structure that is given."]}, "run_times": {"this_property": ["r²SCAN single point with band energies, 5 runs (10 atoms, 600 k-points, spin-polarised): from 23 s (bands at 107 k-points) to 58 s (bands at 648 k-points) on 16 vCPUs (AMD EPYC), summing to 3.2 min.", "BoltzTraP2, band interpolation and Boltzmann transport, 3 runs (10 atoms, 14 bands): from 8 s (255 irreducible k-points) to 10 s (107 irreducible k-points) on 4 vCPUs (AMD EPYC), summing to 27 s.", "Together these used 53 vCPU-minutes."]}}